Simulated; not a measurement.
{"formula": "HfZr2IrCu2Al3", "space_group": "Amm2", "property": "optical response and colour of a metal", "method": {"name": "r²SCAN", "program": "dft", "known_error": "In our tests on 21 metals, its reflectance near 633 nm missed the measured one by 4 percentage points in the median, but by 19 to 28 in copper, TiN and AuAl₂, and in an earlier test by 38 in VN."}, "notes": ["The spectrum is that of independent particles, without local fields or spin–orbit coupling. The free electrons' damping isn't calculated, but taken as 0.1 eV. The transitions between bands are smeared by 0.1 eV, and their lifetimes, which would smooth peaks and dips, are left out.", "A reflectance is a flat surface's at normal incidence, and the colour is that of its mirror reflection in daylight. They and ε are means over polarisations. The film is free-standing and has that mean ε, and the sunlight is AM1.5G. The sphere is far smaller than the wavelength, and a value for a range is a mean over photon energy.", "r²SCAN puts the filled d bands of Cu too high, so any transitions from them begin too low, in a true metal by some tenths of an eV.", "The lowest plasmon is taken as the first energy at which ε₁ rises through zero with an ε₂ under 2, or under 5 if that zero is sharp. The strongest peak of energy loss can lie far higher. Over 8 eV ε₁ often grazes zero, so the plasmon can be many eV wide, and another zero could have counted. Its energy hasn't been tested against measurement."], "values": {"unscreened_plasma_energy_of_free_electrons_eV": 2.99, "least_unscreened_plasma_energy_over_polarisations_eV": 2.51, "polarisation_of_plasmon_and_onset": "along a", "lowest_plasmon_eV": 16.46, "interband_onset_eV": null, "reflectance_percent": {"450 nm": 46, "550 nm": 50, "633 nm": 53, "650 nm": 53}, "permittivity_at_633_nm": {"ε1": 1.3, "ε2": 22}, "interband_ε2": {"0.5 eV": 41, "0.75 eV": 30, "1 eV": 31, "1.25 eV": 29, "1.5 eV": 25, "2 eV": 21, "3 eV": 13, "5 eV": 9.6}, "colour_CIELAB": {"L*": 76, "a*": 2, "b*": 4, "C*": 4}, "sunlight_absorbed_by_an_opaque_piece_percent": 46, "daylight_through_a_10_nm_film_percent": 26, "width_of_hyperbolic_range_eV": 0.0, "absorption_of_a_small_sphere_in_water_um2_per_um3": {"400 to 700 nm": 15, "700 to 1350 nm": 5.5}, "mean_interband_ε2_from_800_to_2500_nm": 30}, "structure": {"cell": {"a": 4.072, "b": 11.272, "c": 6.559}, "sites": [["Hf", "2a", 0, 0, 0], ["Zr", "4d", 0, 0.2099, 0.3726], ["Ir", "2a", 0, 0, 0.5868], ["Cu", "4e", 0.5, 0.1647, 0.0811], ["Al", "2b", 0.5, 0, 0.3365], ["Al", "4e", 0.5, 0.1235, 0.7051]], "relaxed_in": "r²SCAN", "starting_structure": "a calculated one from the Open Quantum Materials Database"}, "ground_state": {"method": "r²SCAN", "program": "dft", "energy_above_hull_meV_per_atom": 5, "magnetic_order": "none"}, "notes_on_the_results": {"notes": ["The free electrons' plasma energy is 2.99 eV (3.7 along a, 2.5 along b and 2.6 along c). The plasmon is given for light polarised along a, where the crystal conducts best. That polarisation's ε₁ first rises through zero at 1.44 eV, but with an ε₂ of 15 that is too damped to count as a plasmon. The lowest zero that is sharp, or has little loss, is the plasmon at 16.46 eV.", "For light polarised along a, the ε₂ of the transitions between bands is already over 1 at 0.3 eV, the lowest energy that is looked at, so no onset is given. A clear window, in which it stays under 1 just above the plasmon, is looked for only where the plasmon lies under 5 eV.", "At 633 nm, by axis, ε is 4.2 + 14i along a, −0.53 + 25i along b and 0.27 + 26i along c. Depending on the polarisation, it reflects 44% along a, 58% along b and 58% along c, a contrast of 14 points.", "The absorption of a small sphere of it in water has no strong, clear peak between 0.5 and 5 eV, but rises to 44 μm² per μm³ by 5 eV. The sphere's plasmon needs ε₁ near −3.5 and a small ε₂.", "From 0.56 eV to 1.44 eV, ε₁ is negative for one polarisation and positive for another, and that is the widest of several such stretches. But to count as hyperbolic it has to be larger in size than ε₂ in both, and no such range is 0.05 eV wide. Within that stretch it comes nearest at 0.76 eV, where ε is −14 + 29i along a, 15 + 32i along b and 12 + 35i along c."]}, "run_times": {"this_property": ["r²SCAN single point with independent-particle optics (9 atoms, 384 k-points, 96-point k-mesh for the optics, 124 bands, k·p interpolation between the k-points): 1.7 min on 4 vCPUs (AMD EPYC)."]}}